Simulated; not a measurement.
{"formula": "AgCuVO4", "space_group": "I-4", "property": "band gap", "method": {"name": "HSE06, without phonons or spin–orbit coupling", "program": "dft", "known_error": "In our tests on nine magnetic oxides of copper, HSE06's gap was always wider than the measured one, by 1.4 eV on average."}, "notes": ["Whether the gap is direct is judged in the zone of the magnetic cell, which is twice as large as the crystal's primitive cell and folds its bands.", "The remaining notes are on the crystal's structure and ground state.", "r²SCAN binds monovalent Cu in oxides too weakly against divalent Cu and the metal, by about 0.1 eV for each Cu atom in our test against measurement. So it makes Cu₂O unstable against CuO and Cu, though the real one is stable.", "r²SCAN can choose the wrong magnetic order, or give one to a crystal that really has none."], "caution": "The crystal's structure or ground state is in some doubt; see the notes after the results.", "structure": {"cell": {"a": 5.585, "c": 6.172}, "sites": [["Ag", "2a", 0, 0, 0], ["Cu", "2b", 0, 0, 0.5], ["V", "2c", 0, 0.5, 0.25], ["O", "8g", 0.1474, 0.2943, 0.41]], "relaxed_in": "r²SCAN", "starting_structure": "a calculated one from the Alexandria database"}, "values": {"band_gap_eV": 2.36, "gap_type": "indirect", "least_direct_gap_eV": 2.61, "sizes_of_the_largest_moments_within_atomic_spheres_μB": {"Cu": 0.73}}, "measured": ["Measured on AgCuVO4 (Pnma): ordered moment 0.13 μB (for Cu, 0.13 K, neutron powder diffraction)."], "ground_state": {"method": "r²SCAN", "program": "dft", "energy_above_hull_meV_per_atom": 59, "band_gap_eV": 0.64, "magnetic_order": "antiferromagnetic"}, "notes_on_the_results": {"notes": ["The remaining notes are on the crystal's structure and ground state.", "Another structure of this formula, one from the Materials Project in space group Pnma, lies 47 meV per atom below the crystal."]}, "run_times": {"this_property": ["HSE06 single point with band energies (14 atoms, 32 k-points, bands at 4 k-points, spin-polarised): 40 s on 16 vCPUs (AMD EPYC)."]}}